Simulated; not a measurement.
{"material": "amorphous Ge₃₇As₁₄Te₂₉Se₂₀", "family": "selector and phase-change alloys", "design": {"base": "Ge", "second": "Te", "second_percent": 29, "third": "As", "third_percent": 14, "fourth": "Se", "fourth_percent": 20}, "nominal_atomic_percent": {"As": 14.0, "Ge": 37.0, "Se": 20.0, "Te": 29.0}, "method": "One cell of this glass, which learned potentials quenched from the melt and DFT then relaxed. One cell's values scatter about the glass's. The melts were cooled under a load, which was chosen to bring six trial glasses near their measured densities. So fast a quench leaves more disorder than a real glass has, and the composition may really crystallise or unmix. VASP then calculated the cells in r²SCAN+rVV10 at one k-point, without spin. A cell counts as relaxed if no force is over 0.15 eV/Å. A learned potential proposes how the ions follow a strain or a field, and directions in which it slides are pinned. That can leave one cell's modulus a fifth too high. The moduli are Voigt's averages, an upper bound. Neighbours are counted within 0.4 Å of the sum of their covalent radii but not across four-membered rings, and their means are over the atoms. The mean bond length averages each kind of bond's median. The formation energy is from the elements' crystals and molecules, whose runs had their own cutoff and k-meshes, with no correction. The electrons' responses are plain r²SCAN's. The spectrum is of independent electrons on a finer mesh, with the empty bands raised by HSE06's shift. Tauc's line is fitted where α is 100,000 to 400,000 per cm. The index is at 1550 nm, from that spectrum alone. The index leaves out the defects' absorption, below the Tauc gap or under 0.25 eV in r²SCAN. A nearly gapless cell's index can be a fifth from the others'.", "check_against_measurements": {"summary": "Against measurements on chalcogenide films and glasses, this method's mean error, and its root-mean-square error in a change, were: density 3% low and 4% (32 cases, and 1 with no value); Young's modulus 14% low and 20% (32 cases); index 7% high and 11% (18 cases); dielectric constant κ 4% high and 24% (8 cases, and 2 with no value); Tauc gap 22% low and 29% (27 cases). Over amorphous materials of all sorts, they were 1% high and 2% for 50 bond lengths, and 1% high and 13% for 53 coordination numbers. Between like materials the Tauc gap did no better than predicting no change. There were too few cases to judge dielectric constant κ. No formation energy or thermal conductivity was compared.", "properties": {"density": {"bar": "met", "least_change_taken_as_resolved": "10%"}, "Young's modulus": {"bar": "missed, with an error in a change of 20%, against a bar of 13% and 44% for predicting no change", "least_change_taken_as_resolved": "22%"}, "refractive index": {"bar": "missed, with an error in a change of 11%, against a bar of 3.5% and 22% for predicting no change", "least_change_taken_as_resolved": "13%"}, "mean bond length": {"bar": "missed, with an error in a change of 2.7% among films, against a bar of 2% and 22% for predicting no change", "least_change_taken_as_resolved": "4%"}, "mean coordination number": {"bar": "missed, with an error in a change of 13% (15% among films), against a bar of 10% and 69% for predicting no change", "least_change_taken_as_resolved": "17%"}}, "failed": {"Tauc gap, between like materials": "an error in a change of 29%, against a bar of 9% and 24% for predicting no change"}}, "atoms_in_the_cell": {"As": 14, "Ge": 37, "Se": 20, "Te": 29}, "density_g_per_cm3": 5.092, "youngs_modulus_gpa": 28.77, "mean_coordination": 2.9, "mean_bond_length_angstrom": 2.55, "formation_energy_ev_per_atom": -0.009, "static_dielectric_constant": 22.041, "refractive_index": 4.108, "tauc_gap_ev": 0.677, "bulk_modulus_gpa": 18.77, "shear_modulus_gpa": 11.559, "electronic_dielectric_constant": 13.348, "hse06_gap_between_levels_at_gamma_ev": 0.764, "failures": [], "structure_from_the_learned_potential": {"cubic_cell_side_angstrom": 14.294, "positions_angstrom": {"As": [[0.991, 7.748, 7.66], [1.68, 0.056, 4.753], [5.037, 3.774, 12.38], [1.405, 5.871, 9.17], [12.645, 4.782, 7.298], [3.826, 4.556, 0.049], [12.838, 12.558, 11.788], [9.315, 11.202, 8.923], [10.858, 6.161, 13.272], [3.026, 13.468, 1.289], [9.226, 11.598, 5.27], [9.133, 7.768, 12.451], [0.485, 0.953, 2.797], [8.847, 9.542, 3.75]], "Ge": [[1.644, 7.144, 11.216], [5.306, 4.078, 1.986], [2.625, 2.114, 8.611], [12.428, 0.817, 3.599], [0.192, 3.319, 3.407], [10.287, 5.35, 6.955], [7.2, 1.539, 4.235], [9.886, 7.106, 10.203], [14.193, 7.824, 13.749], [7.064, 11.932, 8.233], [14.237, 12.637, 5.208], [5.594, 13.111, 12.352], [0.531, 14.148, 12.389], [8.966, 8.701, 8.56], [2.1, 11.556, 8.578], [2.662, 10.61, 13.108], [6.299, 7.537, 2.525], [8.947, 5.068, 0.136], [2.966, 1.843, 0.686], [0.416, 9.39, 4.845], [12.762, 12.877, 9.35], [0.375, 10.817, 6.861], [13.305, 5.437, 9.545], [8.792, 11.158, 11.347], [3.423, 7.672, 6.889], [4.756, 3.93, 5.991], [11.002, 14.146, 11.633], [9.13, 12.68, 3.016], [0.009, 6.127, 6.148], [3.885, 7.021, 14.07], [4.002, 14.279, 9.062], [9.34, 4.069, 4.954], [7.695, 3.648, 2.915], [13.603, 3.073, 10.249], [1.765, 6.403, 3.183], [7.057, 2.794, 7.727], [5.774, 10.004, 9.142]], "Se": [[6.697, 8.015, 8.271], [3.905, 2.356, 2.93], [5.864, 8.223, 0.296], [0.675, 4.736, 1.623], [3.461, 9.394, 8.879], [6.972, 12.179, 5.863], [5.557, 1.518, 6.052], [3.149, 12.837, 3.588], [12.141, 3.183, 3.913], [9.015, 10.727, 1.647], [12.224, 13.86, 5.601], [3.696, 12.766, 7.215], [0.357, 14.04, 8.529], [4.651, 6.011, 3.345], [0.576, 5.729, 12.821], [13.554, 7.315, 4.212], [12.267, 7.422, 10.31], [10.505, 9.767, 12.259], [6.456, 9.307, 4.08], [3.96, 7.4, 11.726]], "Te": [[0.906, 12.289, 0.13], [9.451, 4.674, 9.382], [4.654, 3.95, 8.735], [11.946, 7.673, 0.808], [6.356, 10.215, 11.716], [10.53, 0.005, 9.102], [12.43, 10.626, 8.104], [13.446, 2.144, 7.789], [6.632, 14.175, 9.514], [8.854, 13.308, 12.878], [4.845, 11.781, 0.526], [3.13, 12.788, 11.175], [5.442, 1.527, 13.736], [8.727, 6.583, 2.338], [9.282, 2.681, 1.049], [3.0, 9.169, 4.684], [13.484, 1.664, 14.138], [1.702, 4.287, 5.357], [6.812, 13.789, 2.697], [7.143, 5.152, 6.2], [1.742, 2.655, 11.129], [1.978, 8.487, 0.992], [13.692, 11.037, 3.145], [11.076, 13.919, 1.739], [7.386, 4.989, 12.311], [10.316, 7.935, 6.463], [9.321, 1.516, 5.776], [0.365, 9.457, 11.643], [11.726, 2.395, 12.163]]}}, "structure_relaxed_by_dft": {"cubic_cell_side_angstrom": 14.326, "positions_angstrom": {"As": [[1.12, 7.612, 7.57], [1.608, 14.246, 4.691], [5.178, 3.68, 12.491], [1.506, 5.84, 9.182], [12.722, 4.713, 7.3], [3.756, 4.465, 0.005], [12.641, 12.514, 11.825], [9.344, 11.233, 8.975], [10.947, 6.216, 13.273], [2.932, 13.393, 1.253], [9.133, 11.565, 5.282], [9.161, 7.759, 12.432], [0.333, 0.77, 2.761], [8.762, 9.566, 3.719]], "Ge": [[1.702, 7.149, 11.207], [5.206, 3.912, 1.95], [2.796, 2.395, 8.725], [12.354, 0.716, 3.673], [0.114, 3.172, 3.341], [10.368, 5.411, 6.907], [7.061, 1.771, 4.278], [9.983, 7.107, 10.201], [14.266, 7.856, 13.77], [7.091, 11.962, 8.292], [14.164, 12.576, 5.234], [5.716, 13.369, 12.439], [0.321, 14.108, 12.355], [9.057, 8.729, 8.592], [2.153, 11.545, 8.642], [2.935, 10.797, 12.848], [6.358, 7.408, 2.547], [9.057, 5.046, 0.138], [2.929, 1.721, 0.594], [0.405, 9.348, 4.833], [12.803, 12.888, 9.396], [0.456, 10.781, 6.878], [13.393, 5.43, 9.533], [8.791, 11.203, 11.402], [3.533, 7.617, 6.786], [4.672, 4.638, 6.373], [10.978, 14.253, 11.571], [8.914, 12.763, 3.087], [0.13, 5.938, 6.121], [3.871, 6.925, 14.104], [4.038, 0.083, 9.03], [9.325, 4.237, 4.843], [7.632, 3.782, 2.815], [13.765, 3.087, 10.31], [1.729, 6.292, 3.125], [7.12, 3.003, 7.675], [5.822, 10.032, 9.217]], "Se": [[6.772, 8.043, 8.353], [3.727, 2.195, 2.887], [5.904, 8.031, 0.297], [0.547, 4.664, 1.584], [3.557, 9.355, 8.842], [6.899, 12.172, 5.929], [5.345, 2.084, 6.046], [2.934, 12.59, 3.505], [12.113, 3.086, 3.931], [8.759, 10.859, 1.649], [12.186, 13.838, 5.709], [3.718, 12.83, 7.243], [0.435, 14.081, 8.736], [4.671, 5.922, 3.335], [0.581, 5.762, 12.803], [13.654, 7.21, 4.231], [12.378, 7.415, 10.311], [10.509, 9.814, 12.325], [6.395, 9.217, 4.097], [4.011, 7.337, 11.765]], "Te": [[0.954, 12.138, 14.257], [9.641, 4.658, 9.394], [4.89, 4.138, 9.068], [11.976, 7.846, 0.739], [6.36, 10.234, 11.809], [10.592, 0.046, 9.017], [12.514, 10.626, 8.147], [13.633, 2.098, 7.862], [6.683, 14.304, 9.418], [8.824, 13.462, 12.845], [4.895, 11.91, 0.425], [3.199, 13.213, 11.342], [5.591, 1.53, 13.978], [8.857, 6.68, 2.278], [9.279, 2.631, 1.068], [3.024, 9.125, 4.611], [13.431, 1.465, 14.257], [1.773, 4.072, 5.198], [6.571, 13.917, 2.931], [7.254, 5.45, 6.226], [1.847, 2.744, 11.273], [2.015, 8.402, 1.021], [13.453, 10.951, 3.254], [10.949, 13.863, 1.837], [7.511, 4.946, 12.305], [10.427, 8.049, 6.476], [9.229, 1.661, 5.762], [0.479, 9.486, 11.659], [11.856, 2.44, 12.194]]}}, "run_times": ["melt and quench on a learned NEP in LAMMPS, and an anneal on PET-MAD-S 1.6, 6 runs (100 atoms): 1,151 to 1,522 s each on 4 vCPUs (AMD EPYC).", "r²SCAN+rVV10 relaxation in VASP, 6 runs (100 atoms): 358 to 1,002 s each on 16 vCPUs (AMD EPYC, Intel Xeon).", "r²SCAN response to a field in VASP, 4 runs (100 atoms): 1,507 to 4,829 s each on 16 vCPUs (AMD EPYC, Intel Xeon).", "r²SCAN+rVV10 force constants in VASP, 4 runs (100 atoms): 490 to 792 s each on 16 vCPUs (AMD EPYC).", "r²SCAN+rVV10 elastic constants in VASP, 6 runs (100 atoms): 626 to 1,110 s each on 16 vCPUs (AMD EPYC, Intel Xeon).", "HSE06 levels in VASP, 4 runs (100 atoms): 219 to 263 s each on 16 vCPUs (AMD EPYC).", "r²SCAN optical spectrum in VASP, 4 runs (100 atoms): 426 to 732 s each on 16 vCPUs (AMD EPYC)."]}